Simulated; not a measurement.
{"formula": "TaNb4W4", "space_group": "I4/mmm", "property": "Bader charges", "method": {"name": "r²SCAN, with Bader's analysis of the density", "program": "our DFT code", "known_error": "In our tests on over 100 crystals, our DFT code's and VASP's mean charges of an element differed by 0.01 e in the median, and by about 0.3 e at most, in perchlorates, where our DFT code's match a calculation with all the electrons."}, "notes": ["A Bader charge is not an oxidation state: in a salt it's usually smaller, and in an alloy it also counts how the atoms share the space.", "Our own script averages the atoms' charges, and gives any maximum of the density on a bond between two like atoms of a non-metal or metalloid to those atoms.", "Electrons between the atoms, as in an electride, count as an atom's unless the density has a maximum there.", "The values leave out spin–orbit coupling."], "values": {"mean_charges_e": {"Ta": 0.64, "Nb": 0.44, "W": -0.6}, "mean_basin_volumes_Å3": {"Ta": 15.2, "Nb": 15.6, "W": 18.7}}, "structure": {"cell": {"a": 9.736, "c": 3.216}, "sites": [["Ta", "2a", 0, 0, 0], ["Nb", "8i", 0.3274, 0, 0], ["W", "8h", 0.3313, 0.3313, 0]], "relaxed_in": "r²SCAN", "starting_structure": "a calculated one from the Alexandria database"}, "ground_state": {"method": "r²SCAN", "program": "our DFT code", "energy_above_hull_meV_per_atom": 9, "magnetic_order": "none"}, "run_times": {"this_property": ["Our DFT code, r²SCAN single point with Bader charges (9 atoms, 648 k-points): 37 s on 4 vCPUs (AMD EPYC)."]}}